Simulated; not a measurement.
{"formula": "ScPd4Ga", "space_group": "C2/m", "property": "orbital make-up of the electronic states", "method": {"name": "r²SCAN, with Löwdin's projections of the states", "program": "our DFT code", "known_error": "In our tests on 61 crystals, our DFT code and VASP agreed within 0.05 eV on a centre and 1 point on a share nine times in ten, but another choice of orbitals often changes a share by 10 to 60% of itself, and typically moves a centre by 0.1 eV, or by 0.3 for an early metal's d and 0.7 for a metal's p."}, "notes": ["Our DFT code projects the states on free atoms' orbitals, made orthogonal by Löwdin's method, and our own script averages over energy, so counts and shares are approximate.", "A shell's centre is the mean energy of the middle 80% of its filled states, over all its element's atoms, and its marks are the means around their 10% and 90% points. Its count includes its share of the bonds, so a formally empty shell has one too.", "Energies are from the Fermi level, and states are counted down to −12 eV, or −17 for Sc 3d, Ga 4s and Ga 4p. A shell may have gaps between its marks, so its centre is a mean and needn't be a level. Weight in a distant band can pull a mark far out, and the centre too.", "Densities of states are of both spins, and are converged to about 5%, except beside narrow peaks and in dips. Those at the Fermi level are averaged over about 0.1 eV, so beside a steep edge they take in its tail.", "The rest of the states lies in shells that aren't named, such as most elements' outer s, or in no orbital, as between the atoms. Most metals' empty p shells aren't projected on, so their neighbours' counts and shares take in part of that weight.", "The d shell of Sc is wide enough to take in part of the neighbours' states, so its weight in the filled states and at the Fermi level can be too high."], "structure": {"cell": {"a": 9.594, "b": 3.486, "c": 5.865, "beta": 108.6}, "sites": [["Sc", "2a", 0, 0, 0], ["Pd", "4i", 0.3368, 0, 0.1804], ["Pd", "4i", 0.3487, 0, 0.6617], ["Ga", "2c", 0, 0, 0.5]], "relaxed_in": "r²SCAN", "starting_structure": "a calculated one from the Alexandria database"}, "values": {"filled_shells": {"Sc 3d": {"electrons_per_atom": 1.7, "centre_eV": -2.86, "lower_mark_eV": -5.0, "upper_mark_eV": -0.5}, "Pd 4d": {"electrons_per_atom": 9.3, "centre_eV": -3.1, "lower_mark_eV": -4.7, "upper_mark_eV": -1.4}, "Ga 4s": {"electrons_per_atom": 1.2, "centre_eV": -7.21, "lower_mark_eV": -8.7, "upper_mark_eV": -1.9}, "Ga 4p": {"electrons_per_atom": 2.2, "centre_eV": -3.66, "lower_mark_eV": -5.7, "upper_mark_eV": -0.7}}, "states_at_the_fermi_level_per_eV_per_atom": 0.34, "mean_states_per_eV_per_atom_in_ranges_from_the_fermi_level": {"−1.5 to 0 eV": 0.62, "−0.3 to 0 eV": 0.33, "0 to 0.3 eV": 0.36, "0 to 1.5 eV": 0.42}, "shares_at_the_fermi_level_percent": {"Pd 4d": 33, "Sc 3d": 20, "Ga 4p": 19, "Ga 4s": 4, "the rest": 24}, "states_at_the_fermi_level_per_eV_per_atom_of_its_element": {"Sc 3d": 0.41, "Pd 4d": 0.16, "Ga 4s": 0.076, "Ga 4p": 0.38}}, "ground_state": {"method": "r²SCAN", "program": "our DFT code", "energy_above_hull_meV_per_atom": 78, "magnetic_order": "none"}, "notes_on_the_results": {"notes": ["Within 1.5 eV of the Fermi level the density of states, per eV and atom and averaged over about 0.1 eV, is highest (1.64) at the lower end of that range. Within 1.5 eV of the Fermi level it is lowest (0.31) at +1.40 eV."]}, "run_times": {"this_property": ["Our DFT code, r²SCAN single point with density of states (6 atoms, 847 k-points, 4,800-point k-mesh for the density of states): 39 s on 16 vCPUs (AMD EPYC)."]}}